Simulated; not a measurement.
{"material": "amorphous Ge₄₅Ga₁₆Se₃₉", "nominal_atomic_percent": {"Ga": 16.0, "Ge": 45.0, "Se": 39.0}, "how_its_cells_were_made": "A learned potential (a NEP) cooled 6 melts of about 100 atoms (starting temperature 1200 K) at 0.7 K/ps, under 0.3 GPa, and another, PET-MAD, annealed them. VASP, in r²SCAN+rVV10 without spin, then relaxed each glass's atoms and volume at 0 K. The melts were cooled under a load, which was chosen to bring six trial glasses near their measured densities. So fast a quench leaves more disorder than a real glass has, and the composition may really crystallise or unmix.", "cell": "Number 5 of 6. One cell's values scatter about the glass's.", "atoms_in_the_cell": {"Ga": 16, "Ge": 45, "Se": 39}, "structure": {"method": "A learned potential's quench, last relaxed in r²SCAN+rVV10 by our DFT code.", "cubic_cell_side_angstrom": 13.591, "positions_angstrom": {"Ga": [[7.01, 9.86, 10.82], [4.04, 3.9, 7.37], [13.35, 13.03, 9.58], [10.79, 5.8, 2.35], [11.61, 6.31, 12.39], [0.98, 1.86, 1.24], [11.6, 9.66, 4.1], [5.04, 11.67, 1.26], [11.59, 3.26, 7.19], [12.79, 12.22, 13.08], [10.26, 2.61, 0.39], [6.38, 0.89, 1.83], [0.89, 3.27, 9.47], [10.71, 7.01, 6.83], [4.39, 7.53, 8.36], [8.04, 7.74, 3.86]], "Ge": [[13.47, 4.99, 13.47], [2.54, 4.65, 10.63], [7.65, 8.06, 12.39], [10.04, 13.16, 8.02], [4.11, 9.95, 2.81], [6.45, 5.92, 12.82], [4.53, 10.37, 11.2], [13.54, 10.34, 11.67], [0.9, 10.88, 9.46], [7.4, 4.68, 1.24], [0.74, 5.72, 6.93], [4.12, 9.75, 7.23], [4.55, 3.55, 9.72], [9.82, 2.17, 2.88], [7.04, 13.47, 11.61], [11.42, 9.36, 10.82], [9.29, 1.83, 9.27], [0.43, 7.15, 8.85], [1.81, 10.32, 3.71], [10.0, 11.09, 9.61], [2.4, 4.76, 13.07], [5.15, 10.51, 4.99], [8.34, 1.98, 12.42], [4.93, 1.18, 10.38], [5.21, 12.97, 4.9], [0.57, 12.44, 3.3], [7.06, 0.99, 5.87], [2.36, 6.86, 5.47], [7.05, 8.46, 6.9], [6.33, 4.94, 10.59], [3.48, 0.13, 8.65], [3.16, 8.34, 11.82], [10.82, 0.41, 4.39], [12.56, 1.31, 5.93], [3.32, 0.49, 6.12], [11.95, 7.07, 10.11], [3.35, 11.25, 9.12], [2.61, 6.98, 9.89], [0.26, 9.28, 7.64], [4.97, 7.87, 1.76], [1.11, 0.72, 4.83], [1.41, 7.04, 1.84], [4.13, 6.65, 13.36], [2.06, 9.3, 5.95], [11.72, 12.0, 3.2]], "Se": [[7.47, 2.11, 3.59], [10.24, 8.46, 12.81], [1.07, 8.69, 12.97], [13.15, 5.35, 2.27], [4.52, 2.52, 5.5], [1.13, 13.02, 1.0], [12.4, 12.89, 7.31], [11.73, 13.48, 11.25], [7.52, 9.95, 4.75], [9.23, 2.99, 7.1], [1.58, 0.96, 10.0], [0.05, 8.91, 2.87], [12.74, 2.6, 13.3], [12.24, 5.34, 5.81], [6.79, 9.18, 0.78], [7.08, 0.52, 9.12], [2.95, 2.52, 0.05], [11.52, 9.33, 6.58], [6.59, 6.99, 9.31], [9.9, 4.33, 3.96], [10.13, 8.16, 2.7], [8.51, 6.57, 5.93], [7.88, 10.2, 8.53], [9.92, 5.11, 0.17], [9.12, 12.82, 5.65], [7.34, 12.44, 1.22], [12.15, 3.55, 9.5], [8.51, 3.86, 10.76], [4.49, 6.12, 6.37], [6.24, 6.32, 3.13], [0.86, 2.65, 3.48], [10.93, 11.97, 0.97], [9.96, 6.52, 8.99], [8.72, 11.54, 11.64], [4.25, 0.14, 2.72], [1.58, 3.49, 7.11], [2.85, 5.87, 3.41], [3.81, 11.99, 12.78], [6.24, 2.62, 0.08]]}}, "density": {"method": "The volume that VASP's r²SCAN+rVV10 gave after the learned potential's quench.", "known_error": "It was about 4% under the measured density in 32 chalcogenide glasses and films.", "g_per_cm3": 4.94}, "thermal_conductivity": {"method": "Calculated by the harmonic theory of Allen and Feldman, in r²SCAN+rVV10 without spin, by our plane-wave PAW DFT code. That relaxed the cell's atoms again at its volume, to 0.003 eV/Å, and found its force constants by perturbation theory, at 420 eV and Γ. They were interpolated to 4×4×4 wavevectors, with the long-ranged forces of the Born charges. A mode's diffusivity sums its couplings to the others by the heat flux, and we gave that sum's delta function a Gaussian's standard deviation of 0.5 meV, which is four spacings of the lower half of the modes. The modes have Bose–Einstein statistics, and the structure is frozen at every temperature. Anharmonicity, the long free paths of sound waves, any electrons' heat and a film's interfaces are left out.", "known_error": "It usually reads low, and it failed its check on changes. For about 35 chalcogenide glasses and films at room temperature, it gave a median of about 0.75 of the measured value, and 0.6 to 1.15 for eight in ten. Most bulk selenides read about 0.7, as did Ge₂Sb₂Te₅, the best-measured film, while one laboratory's films and two Te-rich glasses mostly read high. It followed the changes among bulk Ge–Ga–Se glasses, but among like tellurides it did worse than assuming none. Other temperatures are unchecked, and many such glasses soften or crystallise below 600 K.", "at_300_k_w_per_m_k": 0.275, "along_x_y_and_z_at_300_k_w_per_m_k": [0.275, 0.276, 0.273], "by_temperature_w_per_m_k": {"100 K": 0.233, "150 K": 0.257, "200 K": 0.267, "250 K": 0.272, "300 K": 0.275, "400 K": 0.278, "500 K": 0.279, "600 K": 0.28}}, "dielectric_response": {"method": "Perturbation theory in r²SCAN+rVV10 by our DFT code, on one shifted k-point, with the ions' part from the harmonic modes at Γ. One soft mode can dominate that part in a cell.", "known_error": "These weren't checked against measurements, and defect levels in a quenched cell's gap can inflate them. In 99 chalcogenide cells the electronic constant was a median 6% above that of a method in VASP, and the static one 9%. In this cell, the program warned that the k-points may be too few for this response.", "electronic_dielectric_constant": 13.0, "static_dielectric_constant": 19.3, "mean_born_charges_e": {"Ga": 2.49, "Ge": 1.01, "Se": -2.19}}, "run_times": ["r²SCAN+rVV10 relaxation, perturbation theory with a field and Allen–Feldman sums in our DFT code (100 atoms): 2,908 s on 16 vCPUs (AMD EPYC)."]}